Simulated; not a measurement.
{"formula": "Bi", "space_group": "R-3m", "property": "the elastic constants, and the bulk, shear and Young's moduli", "method": {"name": "small strains, starting from the crystal as relaxed in r²SCAN", "program": "VASP 6.6.1", "run_in": "r²SCAN", "as_run": ["VASP strained the relaxed crystal, in r²SCAN."], "by_quantity": ["bulk modulus: r²SCAN, Hill's mean"], "in_general": "The cell is strained slightly along each independent direction, its atoms are relaxed, and the elastic constants are read from the stresses, in the ground state's own method and magnetic order. The moduli are Hill's means for a dense polycrystal at 0 K. They say how a perfect crystal gives at first, and nothing of when it yields or breaks. Our DFT code, VASP or ABINIT gives the forces and stresses, and our own scripts fit the constants to them. Outside our DFT code they also relax the atoms, and they correct VASP's stress for its cutoff."}, "notes": ["VASP strained the relaxed crystal, in r²SCAN."], "caution": "Some of these results are doubtful; see the notes after them.", "values": {"bulk_modulus_in_GPa": 29, "shear_modulus_in_GPa": 14, "Young's_modulus_in_GPa": 37}, "structure": {"cell": {"a": 4.543, "c": 12.282}, "sites": [["Bi", "6c", 0, 0, 0.2318]], "relaxed_in": "r²SCAN", "starting_structure": "a measured one from the Crystallography Open Database"}, "notes_on_the_results": {"notes": ["Elastic constants in GPa (atoms relaxed under strains of about 1%, x along a and y in the plane of a and b): C₁₁ = 74.2, C₁₂ = 24.2, C₁₃ = 19.5, C₃₃ = 26.7, C₄₄ = 12.0, C₁₄ = −8.3.", "A polycrystal, by Hill's mean: bulk modulus 29.4 GPa, shear modulus 14.5 GPa, Young's modulus 37.3 GPa, Poisson's ratio 0.29. The crystal is so anisotropic that the mean is only a rough guide, since Reuss's and Voigt's bounds put the shear modulus between 11.7 and 17.3 GPa."]}, "run_times": {"this_calculation": ["The learned potential PET-OMat, finite-difference Hessian to precondition DFT's relaxation, 4 runs (2 atoms): 9 to 10 s each on 4 vCPUs (AMD EPYC), summing to 37 s.", "VASP, r²SCAN relaxation in a fixed cell for the elastic constants, 4 runs (2 atoms, 18×18×18 k-mesh): from 14 min (3 steps) to 17 min (4 steps) on 32 vCPUs (AMD EPYC), summing to 63 min.", "Together these used 33 vCPU-hours."]}}